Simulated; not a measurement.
{"formula": "Pb2ScTaO6", "space_group": "Fm-3m", "property": "electronic permittivity and Born charges", "method": {"name": "HSE06 perturbation theory, with the ions held, on the structure from r²SCAN", "program": "dft", "known_error": "In our tests of HSE06 on 19 crystals without moments, the electronic permittivity was typically 2% from the measured one, and at worst 35% too low."}, "notes": ["The indices and the reflectance, at normal incidence, hold well below the gap and above the vibrations, and the polarisability is by Clausius and Mossotti's relation.", "Tensors have x along a and y in the plane of a and b, and a Born tensor is that of the atom at its site's listed position, with a row for each direction of the field.", "The values leave out spin–orbit coupling.", "The remaining notes are on the crystal's structure and ground state.", "A real form can lie above another if it is made at high pressure or temperature. DFT can also misrank two forms, as r²SCAN puts rutile above anatase, and hcp Co above bcc.", "In a wide-gap oxide of Ti, V, Nb, Ta, Mo or W, the gap in r²SCAN is typically 0 to 15% below the measured edge of absorption, by our tests.", "With spin–orbit coupling a gap in r²SCAN is usually too narrow, so it needn't be nearer the real one than the gap without."], "caution": "Some of these results are doubtful; see the notes after them.", "structure": {"cell": {"a": 8.132}, "sites": [["Pb", "8c", 0.25, 0.25, 0.25], ["Sc", "4a", 0, 0, 0], ["Ta", "4b", 0.5, 0.5, 0.5], ["O", "24e", 0.2563, 0, 0]], "relaxed_in": "r²SCAN", "starting_structure": "a calculated one from the Materials Project"}, "values": {"electronic_permittivity": 5.72, "refractive_index": 2.39, "principal_refractive_indices": [2.391, 2.391, 2.391], "birefringence": 0.0, "reflectance_below_the_gap": 0.168, "electronic_polarisability_Å3_per_formula_unit": 19.6, "electronic_permittivity_tensor": [[5.72, 0, 0], [0, 5.72, 0], [0, 0, 5.72]], "born_charges_e": [{"site": "Pb", "mean": 3.79}, {"site": "Sc", "mean": 4.68}, {"site": "Ta", "mean": 6.64}, {"site": "O", "mean": -3.15, "tensor": [[-4.58, 0, 0], [0, -2.44, 0], [0, 0, -2.44]]}]}, "measured": ["Measured on Pb2ScTaO6 (perovskite): refractive index 2.589 (single crystal, at 457 nm, prism critical angle).", "Measured on Pb2ScTaO6 (perovskite): refractive index 2.443 (single crystal, at 700 nm, prism critical angle)."], "ground_state": {"method": "r²SCAN", "program": "dft", "energy_above_hull_meV_per_atom": 37, "magnetic_order": "none"}, "notes_on_the_results": {"notes": ["The structure's stability wasn't tested in HSE06. In r²SCAN a vibration at Γ is imaginary, at 151i cm⁻¹.", "The remaining notes are on the crystal's structure and ground state.", "Another structure of this formula, one from our own calculations in space group R3, lies 25 meV per atom below the crystal."]}, "run_times": {"this_property": ["HSE06 single point (10 atoms, 16 k-points): 7 s on 16 vCPUs (AMD EPYC).", "HSE06 DFPT permittivity and Born charges with their ground state (10 atoms, 16 k-points, 32-point k-mesh for the field's response in a reduced basis, 1,152-point k-mesh for the sum of the electric susceptibility, 2×2×2 k-mesh for the exact exchange in that response): 7.0 min on 16 vCPUs (AMD EPYC).", "Together these used 1.9 vCPU-hours."]}}